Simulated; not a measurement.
{"formula": "RbLiSeCl6", "space_group": "P312", "property": "electric field gradients and quadrupole couplings", "method": {"name": "r²SCAN+rVV10", "program": "dft", "known_error": "In our tests on 74 crystals, 83 quadrupole couplings of various elements lay typically 10% from the measured ones, and within 25% four times in five, though small ones can be far off."}, "notes": ["The gradients are for atoms at rest. Vzz is the tensor's principal value of largest size. A coupling is the size of eQVzz/h, for the isotope's tabulated quadrupole moment Q (Stone, IAEA, INDC(NDS)-0833, 2021).", "The remaining notes are on the crystal's structure and ground state.", "The gap of a halide in r²SCAN+rVV10 is typically 25 to 35% too narrow, by our tests."], "values": {"sites": {"Rb": {"Vzz_1e21_V_per_m2": -3.49, "asymmetry": 0.0, "isotope": "87Rb", "quadrupole_coupling_size_MHz": 11.3, "highest_NQR_line_MHz": 5.63}, "Li": {"Vzz_1e21_V_per_m2": 0.013, "asymmetry": 0.0, "isotope": "7Li", "quadrupole_coupling_size_MHz": 0.012, "highest_NQR_line_MHz": 0.006}, "Se": {"Vzz_1e21_V_per_m2": -0.102, "asymmetry": 0.0}, "Cl": {"Vzz_1e21_V_per_m2": 21.7, "asymmetry": 0.13, "Vzz_axis": "towards a neighbouring Se", "isotope": "35Cl", "quadrupole_coupling_size_MHz": 42.9, "highest_NQR_line_MHz": 21.5}}}, "structure": {"cell": {"a": 6.397, "c": 7.25}, "sites": [["Rb", "1a", 0, 0, 0], ["Li", "1d", "1/3", "2/3", 0.5], ["Se", "1f", "2/3", "1/3", 0.5], ["Cl", "6l", 0.3725, 0.0129, 0.6929]], "relaxed_in": "r²SCAN+rVV10", "starting_structure": "a calculated one from the Alexandria database"}, "ground_state": {"method": "r²SCAN+rVV10", "program": "dft", "energy_above_hull_meV_per_atom": 68, "magnetic_order": "none"}, "notes_on_the_results": {"notes": ["Among the atoms of Cl, Vzz lies along 6 different directions.", "By Löwdin's projections, Cl's p orbital along the axis of Vzz holds 1.55 electrons, and the two across it 1.95 each on average. These counts move charge from anions to cations, so they compare only between sites with like neighbours, and to about 0.03 electron. In our tests such counts followed large changes of a gradient, but not always those of about 10%."]}, "run_times": {"this_property": ["r²SCAN+rVV10 single point with electric field gradients (9 atoms, 180 k-points): 27 s on 4 vCPUs (Intel Xeon).", "r²SCAN+rVV10 single point (9 atoms, 180 k-points): 41 s on 4 vCPUs (Intel Xeon).", "Together these used 4.5 vCPU-minutes."]}}